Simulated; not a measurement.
{"formula": "TlCuSb2S4", "space_group": "Cmcm", "property": "electric field gradients and quadrupole couplings", "method": {"name": "r²SCAN", "program": "dft", "known_error": "In our tests on 74 crystals, 83 quadrupole couplings of various elements lay typically 10% from the measured ones, and within 25% four times in five, though small ones can be far off."}, "notes": ["The gradients are for atoms at rest. Vzz is the tensor's principal value of largest size. A coupling is the size of eQVzz/h, for the isotope's tabulated quadrupole moment Q (Stone, IAEA, INDC(NDS)-0833, 2021). A site's number counts its element's sites in the structure's order.", "Spin–orbit coupling is left out, which can move the gradients at and beside Tl and Sb. In our tests it moved some heavy elements' by next to nothing, and Bi's in Bi₂Se₃ by over half.", "We haven't compared a gradient at Tl with measurement, so the known error doesn't cover it.", "The remaining notes are on the crystal's structure and ground state.", "The ground state's two gaps alone don't show whether spin–orbit coupling has inverted the bands.", "r²SCAN puts Cu's and Ag's filled d levels too high, so such a compound's gap is typically 0.6 to 1.1 eV too narrow, and can close."], "caution": "Some of these results are doubtful; see the notes after them.", "structure": {"cell": {"a": 3.971, "b": 13.342, "c": 14.11}, "sites": [["Tl", "4c", 0, 0.1025, 0.25], ["Cu", "4c", 0, 0.8377, 0.25], ["Sb", "8f", 0, 0.3654, 0.0584], ["S", "4a", 0, 0, 0], ["S", "4c", 0, 0.4193, 0.25], ["S", "8f", 0, 0.2633, 0.6093]], "relaxed_in": "r²SCAN", "starting_structure": "a calculated one from the Alexandria database"}, "values": {"sites": {"Tl": {"Vzz_1e21_V_per_m2": 6.34, "asymmetry": 0.44}, "Cu": {"Vzz_1e21_V_per_m2": -4.98, "asymmetry": 0.61, "Vzz_axis": "along a", "isotope": "63Cu", "quadrupole_coupling_size_MHz": 26.5, "highest_NQR_line_MHz": 14.1}, "Sb": {"Vzz_1e21_V_per_m2": -3.88, "asymmetry": 0.05, "isotope": "121Sb", "quadrupole_coupling_size_MHz": 51.0, "highest_NQR_line_MHz": 15.3}, "S1": {"Vzz_1e21_V_per_m2": -11.9, "asymmetry": 0.09, "isotope": "33S", "quadrupole_coupling_size_MHz": 19.9, "highest_NQR_line_MHz": 9.97}, "S2": {"Vzz_1e21_V_per_m2": 6.8, "asymmetry": 0.56, "isotope": "33S", "quadrupole_coupling_size_MHz": 11.4, "highest_NQR_line_MHz": 6.0}, "S3": {"Vzz_1e21_V_per_m2": -1.87, "asymmetry": 0.99, "isotope": "33S", "quadrupole_coupling_size_MHz": 3.13, "highest_NQR_line_MHz": 1.8}}}, "ground_state": {"method": "r²SCAN", "program": "dft", "energy_above_hull_meV_per_atom": 74, "magnetic_order": "none"}, "notes_on_the_results": {"notes": ["By Löwdin's projections, Cu's d orbitals hold 9.78 electrons, and dxy + dx²−y² − (dxz + dyz)/2 − dz² is +0.02, with z along the axis of Vzz. These counts move charge from anions to cations, so they compare only between sites with like neighbours, and to about 0.03 electron. A positive imbalance makes Vzz more positive, but uneven p orbitals, which aren't counted, often outweigh it.", "Where the asymmetry is near 1, Vzz's sign and axis say little."]}, "run_times": {"this_property": ["r²SCAN single point with electric field gradients (16 atoms, 180 k-points): 8 s on 16 vCPUs (Intel Xeon).", "r²SCAN single point (16 atoms, 180 k-points): 14 s on 16 vCPUs (Intel Xeon).", "Together these used 5.9 vCPU-minutes."]}}